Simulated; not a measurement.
{"formula": "Ba2CaSnSe4", "space_group": "P2/m", "property": "phonon spectrum", "method": {"name": "harmonic phonons by finite displacements in r²SCAN+rVV10", "program": "Our DFT code for the forces and phonopy 4.13 for the interpolation, with our own scripts for the force constants and sums", "known_error": "In our tests of r²SCAN, 11 of 136 crystals with a measured structure had an imaginary mode, and in 7 crystals whose lowest mode was at 20i to 73i cm⁻¹, VASP's lay within 9 cm⁻¹ of it."}, "notes": ["The force constants are from frozen waves at 8 distinct wavevectors, on a superlattice that is at least 8 Å across.", "The LO–TO splitting is from Born charges and ε∞ found by perturbation theory in our DFT code with r²SCAN.", "The optical frequencies at Γ are without the shift of the longitudinal modes.", "The zone's boundary is listed only where a wave doubles the cell.", "The dispersion's lines are in the reciprocal axes of the conventional cell, and run from Γ up to the wave that doubles the primitive cell. A point with * is interpolated, which is least sure for the lowest branches, and can make a real mode imaginary. At ζ = 0 the longitudinal modes have their shift for that direction. On a superlattice under 10 Å across, a low mode with * can be off by half or more, as one was in our test of HfVGe.", "A negative frequency is an imaginary one.", "Wavevectors q are in the reciprocal axes of the conventional cell.", "The values leave out spin–orbit coupling.", "The remaining notes are on the crystal's structure and ground state.", "The gap in r²SCAN+rVV10 is typically 20 to 30% too narrow, by our tests."], "caution": "Some of these results are doubtful; see the notes after them.", "structure": {"cell": {"a": 7.681, "b": 4.445, "c": 7.739, "beta": 109.38}, "sites": [["Ba", "1a", 0, 0, 0], ["Ba", "1f", 0, 0.5, 0.5], ["Ca", "1e", 0.5, 0.5, 0], ["Sn", "1g", 0.5, 0, 0.5], ["Se", "2m", 0.2748, 0, 0.7617], ["Se", "2n", 0.2724, 0.5, 0.2532]], "relaxed_in": "r²SCAN+rVV10", "starting_structure": "a calculated one from the Alexandria database"}, "values": {"has_imaginary_modes": true, "most_imaginary_frequency_cm-1": -33, "most_imaginary_at": "q = (0, 1/2, 0)", "highest_frequency_cm-1": 212, "optical_frequencies_at_gamma_cm-1": [28, 45, 56, 64, 79, 97, 98, 109, 110, 111, 113, 113, 120, 120, 125, 138, 144, 146, 152, 172, 191], "highest_longitudinal_frequency_at_gamma_cm-1": 212, "frequencies_at_zone_boundary_cm-1": {"q = (0, 1/2, 0)": [-33, 60, 61, 64, 73, 75, 77, 85, 87, 110, 110, 112, 118, 119, 122, 123, 125, 125, 128, 140, 146, 154, 167, 180], "q = (1/2, 1/2, 1/2)": [-30, 49, 52, 55, 56, 64, 79, 83, 93, 110, 110, 110, 112, 114, 117, 117, 119, 135, 139, 141, 144, 155, 175, 182], "q = (1/2, 0, 1/2)": [23, 36, 40, 42, 42, 60, 67, 69, 98, 100, 110, 110, 112, 116, 118, 120, 121, 138, 140, 144, 151, 152, 182, 189], "q = (0, 0, 1/2)": [28, 38, 59, 59, 60, 73, 79, 80, 85, 88, 94, 104, 104, 108, 118, 122, 127, 133, 135, 144, 152, 174, 180, 211], "q = (1/2, 0, 0)": [32, 50, 52, 54, 65, 72, 78, 80, 81, 94, 96, 97, 110, 115, 116, 121, 127, 131, 132, 143, 153, 171, 174, 209], "q = (0, 1/2, 1/2)": [33, 63, 63, 71, 72, 74, 78, 92, 94, 96, 98, 106, 110, 119, 123, 125, 125, 130, 132, 142, 142, 153, 174, 178], "q = (1/2, 1/2, 0)": [38, 51, 62, 64, 78, 81, 82, 86, 92, 96, 100, 105, 118, 120, 120, 120, 128, 130, 134, 138, 143, 155, 173, 178]}, "dispersion_cm-1": {"(ζ, 0, 0)": {"ζ = 0": [0, 0, 0, 28, 48, 56, 64, 82, 98, 100, 109, 111, 111, 113, 119, 120, 120, 138, 144, 146, 153, 159, 175, 209], "ζ = 1/8*": [15, 15, 22, 31, 51, 57, 65, 82, 96, 99, 109, 109, 112, 112, 120, 121, 122, 136, 140, 144, 153, 163, 175, 209], "ζ = 1/4*": [25, 29, 39, 43, 58, 59, 66, 84, 90, 96, 104, 104, 113, 114, 121, 122, 124, 130, 136, 143, 153, 168, 174, 209], "ζ = 3/8*": [30, 41, 48, 59, 62, 62, 70, 84, 87, 93, 99, 99, 112, 116, 118, 121, 126, 129, 133, 143, 153, 171, 174, 209], "ζ = 1/2": [32, 50, 52, 54, 65, 72, 78, 80, 81, 94, 96, 97, 110, 115, 116, 121, 127, 131, 132, 143, 153, 171, 174, 209]}, "(0, ζ, 0)": {"ζ = 0": [0, 0, 0, 45, 54, 57, 64, 79, 97, 102, 109, 110, 111, 113, 120, 120, 125, 128, 138, 144, 146, 172, 191, 201], "ζ = 1/8*": [18, 23, 37, 47, 60, 66, 66, 78, 95, 103, 107, 108, 114, 114, 119, 121, 124, 131, 136, 141, 143, 170, 186, 199], "ζ = 1/4*": [28, 38, 51, 66, 70, 72, 76, 83, 90, 102, 106, 110, 114, 116, 120, 121, 122, 130, 131, 135, 142, 164, 177, 194], "ζ = 3/8*": [-17, 50, 58, 68, 74, 76, 83, 83, 87, 103, 107, 114, 116, 119, 122, 122, 124, 128, 130, 132, 145, 157, 169, 185], "ζ = 1/2": [-33, 60, 61, 64, 73, 75, 77, 85, 87, 110, 110, 112, 118, 119, 122, 123, 125, 125, 128, 140, 146, 154, 167, 180]}, "(0, 0, ζ)": {"ζ = 0": [0, 0, 0, 28, 47, 56, 68, 79, 97, 98, 109, 111, 113, 113, 120, 120, 123, 133, 144, 146, 153, 155, 185, 212], "ζ = 1/8*": [14, 14, 21, 31, 48, 57, 70, 79, 96, 98, 109, 109, 112, 112, 122, 123, 124, 132, 137, 146, 152, 160, 184, 212], "ζ = 1/4*": [23, 27, 39, 42, 51, 59, 76, 78, 91, 97, 103, 105, 112, 115, 122, 123, 125, 129, 132, 146, 152, 167, 183, 212], "ζ = 3/8*": [27, 36, 51, 55, 61, 62, 76, 84, 86, 91, 97, 103, 109, 111, 117, 122, 127, 132, 134, 145, 152, 172, 181, 211], "ζ = 1/2": [28, 38, 59, 59, 60, 73, 79, 80, 85, 88, 94, 104, 104, 108, 118, 122, 127, 133, 135, 144, 152, 174, 180, 211]}}, "density_of_states": {"bin_width_cm-1": 20, "percent_of_modes": [0, 4, 10, 15, 10, 21, 20, 7, 7, 4, 1], "percent_imaginary": 0.4}, "mean_frequency_cm-1": null, "zero_point_energy_meV_per_atom": null, "vibrational_entropy_J_per_K_mol_atoms": null, "isochoric_heat_capacity_J_per_K_mol_atoms": null}, "ground_state": {"method": "r²SCAN+rVV10", "program": "our DFT code", "energy_above_hull_meV_per_atom": 75, "magnetic_order": "none"}, "notes_on_the_results": {"notes": ["There are imaginary modes at 2 of the 8 wavevectors that were calculated. The lowest calculated mode is 33i cm⁻¹ at q = (0, 1/2, 0). It has 50% of its kinetic energy on Sn, 34% on Se and 15% on Ba. Sn moves furthest. So the crystal would distort at 0 K, unless zero-point motion prevents it. Heat can make such a structure stable, which harmonic phonons can't show.", "The sums over the modes don't count as values, since they need every mode to be real. With every imaginary mode, which is 0.4% of all, taken as a real one of the same size, the sums over the zone give a mean frequency of 106 cm⁻¹, a zero-point energy of 19.8 meV per atom, and at 298 K an entropy of 44.2 and a heat capacity of 24.3 J/(K·mol of atoms)."]}, "run_times": {"this_property": ["Our DFT code, r²SCAN+rVV10 single point, 25 runs (8 atoms, 96 k-points): 20 to 32 s each on 4 vCPUs (AMD EPYC), summing to 11 min.", "Our DFT code, r²SCAN+rVV10 single point, 53 runs (16 atoms, 48 k-points): 10 to 22 s each on 16 vCPUs, summing to 15 min.", "Our DFT code, r²SCAN DFPT permittivity and Born charges with their ground state (8 atoms, 54 k-points, further k-points of its own for the field's response): 30 s on 16 vCPUs (AMD EPYC).", "phonopy, phonon spectrum and thermal properties from given force constants (8 atoms): 2 s on 4 vCPUs (AMD EPYC).", "phonopy, phonon density of states from given force constants (8 atoms): 2 s on 4 vCPUs (AMD EPYC).", "phonopy, phonon dispersion from given force constants (8 atoms): 2 s on 4 vCPUs (AMD EPYC).", "Together these used 4.9 vCPU-hours."]}}